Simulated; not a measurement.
{"formula": "Cs4PbO4", "space_group": "P2_1/c", "property": "surface energy and band edges", "of": {"face": "(1 0 0)", "termination": "Cs, with Cs at 0.43 Å and O at 0.70 Å beneath it as cut"}, "method": {"name": "r²SCAN+rVV10 on a slab, with HSE06 for the band edges that are marked so", "program": "dft", "known_error": "In our tests on ten faces, ionisation energies were on average 0.4 eV off in HSE06 and 0.8 in r²SCAN, and up to 1.1 and 1.7 too low (MgO), and seven faces' affinities 0.3 and 0.4 eV off on average, and up to 0.9 and 1.2; the surface energy is untested."}, "notes": ["The cut breaks 9.5 Cs–O (2.99 to 3.05 Å) bonds per nm², for the two new faces together.", "The slab is bare and stoichiometric. A learned potential (PET-OMat) chose its cut and starting positions, from which r²SCAN+rVV10 relaxed it, with its middle held. A reconstruction may have been missed.", "The remaining notes are on the crystal's structure and ground state.", "The gap in r²SCAN+rVV10 is typically 20 to 30% too narrow, by our tests."], "caution": "The crystal's structure or ground state is in some doubt; see the notes after the results.", "structure": {"cell": {"a": 11.854, "b": 7.273, "c": 11.62, "beta": 111.54}, "sites": [["Cs", "4e", 0.0682, 0.0759, 0.2119], ["Cs", "4e", 0.1568, 0.6155, 0.0713], ["Cs", "4e", 0.3772, 0.6778, 0.8942], ["Cs", "4e", 0.4161, 0.1818, 0.7852], ["Pb", "4e", 0.2376, 0.1188, 0.9879], ["O", "4e", 0.0727, 0.2271, 0.9787], ["O", "4e", 0.2024, 0.5203, 0.3216], ["O", "4e", 0.3239, 0.5447, 0.6438], ["O", "4e", 0.3523, 0.1581, 0.5001]], "relaxed_in": "r²SCAN+rVV10", "starting_structure": "a calculated one from the Materials Project", "slab": {"atoms": 72, "thickness_A": 22.1, "surface_cell": {"a": 7.27, "b": 11.62, "gamma": 90.0}}}, "values": {"surface_energy_J_per_m2": 0.27, "ionisation_energy_eV": 3.02, "electron_affinity_eV": 0.61, "ionisation_energy_hse06_eV": 3.63, "electron_affinity_hse06_eV": 0.25, "gap_at_face_eV": 2.41, "tensile_surface_stress_averaged_over_directions_N_per_m": 0.6, "outer_atoms_move_out_from_slab_middle_A": {"Cs": 0.0}}, "ground_state": {"method": "r²SCAN+rVV10", "program": "dft", "energy_above_hull_meV_per_atom": 0, "magnetic_order": "none"}, "notes_on_the_results": {"notes": ["The values leave out spin–orbit coupling, which takes the crystal's gap from 2.41 to 2.42 eV, and can move both band edges.", "Another cut of this face gives 0.36 J/m².", "The remaining notes are on the crystal's structure and ground state.", "Only estimates put some other structures of this formula higher, so one may still be lower. They rest partly on a stored DFT result in the DFT code's r²SCAN, shifted by a fit to the scale of the DFT code's r²SCAN+rVV10, and partly on a structure that a learned potential relaxed, and DFT didn't."]}, "run_times": {"this_property": ["The learned potential PET-OMat, first guess at the structure, which DFT may not use (36 atoms): 14 s on 4 vCPUs (AMD EPYC).", "The learned potential PET-OMat, screening and relaxations of candidate slabs, 4 runs: from 77 s (at most 128 atoms, 1 face) to 14 min (at most 128 atoms, 14 faces) on 16 vCPUs (AMD EPYC), summing to 27 min.", "r²SCAN+rVV10 relaxation in a fixed cell, 10 runs (cell with vacuum): from 22 s (36 atoms, 6 k-points, 6 steps) to 4.0 min (108 atoms, 3 k-points, 9 steps) on 16 vCPUs, summing to 16 min.", "r²SCAN+rVV10 single point, 17 runs: from 10 s (36 atoms, 4 k-points, cell with vacuum) to 3.0 min (108 atoms, 6 k-points, cell with vacuum) on 16 vCPUs, summing to 12 min.", "r²SCAN+rVV10 single point with band energies, 7 runs: from 8 s (36 atoms, 12 k-points, bands at 1 k-point) to 4.8 min (108 atoms, 6 k-points, bands at 11 k-points, cell with vacuum) on 16 vCPUs, summing to 15 min.", "HSE06 single point (36 atoms, 9 k-points): 20 s on 32 vCPUs (AMD EPYC).", "HSE06 single point, 4 runs (cell with vacuum): from 42 s (36 atoms, 4 k-points) to 92 s (72 atoms, 2 k-points) on 16 vCPUs, summing to 4.3 min.", "Together these used 20 vCPU-hours.", "These runs were for 5 cuts of its faces together."]}}